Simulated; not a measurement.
{"formula": "Sc3BiSb2", "space_group": "Immm", "property": "plasma frequency and Fermi velocity", "method": {"name": "r²SCAN+rVV10", "program": "The DFT code and BoltzTraP2 26.3.1", "known_error": "In our tests on 28 metals, its plasma frequencies missed the measured ones by 13% in the median and were mostly too high, most of all in the magnets Fe and FeSn, at 1.7 and 2.6 times the measured."}, "notes": ["BoltzTraP2 interpolated the bands from 578 irreducible k-points. The sums over the Fermi surface are at 300 K, without spin–orbit coupling. The plasma frequency is Drude's, unscreened. All electrons are taken to have one mean free path λ, which isn't calculated. Correlations that make electrons heavier are left out."], "values": {"plasma_frequency_eV": 2.65, "rms_fermi_velocity_1e5_m_per_s": 6.82, "resistivity_times_mean_free_path_1e-16_ohm_m2": 48.7, "lowest_plasma_frequency_eV": 2.62, "highest_plasma_frequency_eV": 2.68, "resistivity_times_mean_free_path_along_best_axis_1e-16_ohm_m2": 48.0, "resistivity_times_mean_free_path_along_worst_axis_1e-16_ohm_m2": 50.2}, "structure": {"cell": {"a": 4.17, "b": 5.902, "c": 12.525}, "sites": [["Sc", "2a", 0, 0, 0], ["Sc", "4i", 0, 0, 0.3293], ["Bi", "2d", 0.5, 0, 0.5], ["Sb", "4j", 0.5, 0, 0.1654]], "relaxed_in": "r²SCAN+rVV10", "starting_structure": "a calculated one from the Alexandria database"}, "ground_state": {"method": "r²SCAN+rVV10", "program": "dft", "energy_above_hull_meV_per_atom": 6, "magnetic_order": "none"}, "notes_on_the_results": {"notes": ["The plasma frequency is 2.68 eV along b, 2.66 along a and 2.62 along c, with a root mean square of 2.65. On their own k-mesh, these sums have 0.15 states per eV and atom at the Fermi level.", "The resistivity times λ is 48.0 × 10⁻¹⁶ Ω m² along a, 48.1 along b and 50.2 along c, with a harmonic mean of 48.7."]}, "run_times": {"this_property": ["r²SCAN+rVV10 single point with band energies (6 atoms, 320 k-points, bands at 93 k-points): 18 s on 4 vCPUs (AMD EPYC).", "r²SCAN+rVV10 single point with band energies, 4 runs (6 atoms, 320 k-points): from 10 s (bands at 578 k-points) to 13 s (bands at 320 k-points) on 16 vCPUs (AMD EPYC), summing to 46 s.", "BoltzTraP2, band interpolation and Boltzmann transport, 3 runs (6 atoms, 5 bands): from 7 s (249 irreducible k-points) to 8 s (93 irreducible k-points) on 4 vCPUs (AMD EPYC), summing to 22 s.", "Together these used 15 vCPU-minutes."]}}